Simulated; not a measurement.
{"formula": "SrSnS3", "space_group": "Pnma", "property": "point defect", "of": {"defect": "Sr vacancy"}, "method": {"name": "r²SCAN supercell at one k-point, searched from several starting structures in PBEsol, corrected for its size, and set against HSE06's band edges", "program": "VASP 6.6.1, with our DFT code for the band edges and the permittivity, and pydefect 0.10.1 for the correction"}, "notes": ["Charges from +4 to −2 were calculated, in a supercell of 80 atoms whose images lie 11.4 Å apart. There, at one mean-value k-point, away from Γ, VASP relaxed 47 defect structures with PBEsol, and then, with r²SCAN, the best at each charge that the defect held. A relaxation stops, often at its first step in the second functional, once it is predicted to gain under 4 meV more in the first or 8 meV in the second, and that gain is counted. One that runs out of steps may have up to 50 meV left. The size correction (after Kumagai and Oba) uses a static permittivity of 14 to 20 by axis.", "At a charge of 0 or above, the vacancy's holes can bond the anions around it in many ways. So further starting structures brought those anions together, or moved one towards the empty site. The most promising new structures, if any, were also relaxed in r²SCAN, and count where it finds them clearly lower. A still lower one isn't ruled out.", "The remaining notes are on the crystal's structure and ground state.", "The gap in r²SCAN is typically 20 to 30% too narrow, by our tests."], "caution": "Some of these results are doubtful; see the notes after them.", "structure": {"cell": {"a": 8.336, "b": 3.888, "c": 14.179}, "sites": [["Sr", "4c", 0.0754, 0.25, 0.1769], ["Sn", "4c", 0.3278, 0.25, 0.9422], ["S", "4c", 0.2039, 0.25, 0.785], ["S", "4c", 0.3472, 0.25, 0.5047], ["S", "4c", 0.4737, 0.25, 0.1043]], "relaxed_in": "r²SCAN", "starting_structure": "a calculated one from the Materials Project"}, "values": {"host_band_gap_eV": 1.61, "stable_charges": [4, 2, 0, -2], "further_charges_may_be_stable": true, "transition_levels": [{"charges": "+4/+2", "above_valence_band_eV": 0.26, "below_conduction_band_eV": 1.34}, {"charges": "+2/0", "above_valence_band_eV": 0.51, "below_conduction_band_eV": 1.1}, {"charges": "0/-2", "above_valence_band_eV": 0.91, "below_conduction_band_eV": 0.7}], "formation_energy_with_fermi_level_at_valence_band_top_eV": {"+4": -0.05, "+2": 0.48, "0": 1.5, "-2": 3.31}, "formation_energy_with_fermi_level_in_mid_gap_eV": 1.5, "growth_for_these_energies": {"favours_the_defect": "most", "chemical_potentials_from_elements_at_0_K_eV": {"Sr": -4.86}, "in_equilibrium_with": ["solid SnS₂ from the Materials Project", "solid Sr₂SnS₄ (structure by analogy)", "solid Sr₂SnS₅ (structure by analogy)"]}, "opposite_growth": {"chemical_potentials_from_elements_at_0_K_eV": {"Sr": -4.53}, "in_equilibrium_with": ["solid SnS₂ from the Materials Project", "solid Sr₂SnS₄ (structure by analogy)", "solid Sn₂S₃ from the Materials Project"], "adds_to_formation_energy_eV": 0.34}}, "ground_state": {"method": "r²SCAN", "program": "our DFT code", "energy_above_hull_meV_per_atom": 4, "magnetic_order": "none"}, "notes_on_the_results": {"notes": ["Aligned by the mean electrostatic potential, HSE06's valence-band top lies 0.36 eV below r²SCAN's, and its conduction-band bottom 0.12 eV above r²SCAN's, whose gap is 1.12 eV with the supercell's settings. These values leave out spin–orbit coupling, which hardly changes the ground state's gap. Unless it is said below, a deep level stays put while those edges move, so its depth changes by that edge's shift.", "The level (+4/+2) is where those two charges cross, but the charge +3 may be stable between them, since its electron might trap itself in so polar a crystal, and no distortion that would trap it was calculated. The charge of +2 may not be stable at all, since the state at a charge of +3 may lie lower. The level (+2/0) is where those two charges cross, but the charge +1 may be stable between them, since its electron might trap itself in so polar a crystal, and no distortion that would trap it was calculated. The charge of 0 may not be stable at all, since the state at a charge of +1 may lie lower. The level (0/−2) takes more than one electron at once (negative U), and there the charge −1 lies 0.34 eV higher with its hole self-trapped (and its self-interaction taken out).", "At a charge of −2, its 9 nearest S (at first 3.08 to 3.48 Å away) move about 0.1 Å outwards. At a charge of 0, its 9 nearest S (at first 3.08 to 3.48 Å away) move by up to 0.1 Å outwards and 0.5 Å inwards, and two S have formed a bond of 2.10 Å. At a charge of +2, one S atom nearby moves 2.3 Å towards the site, and then has 2 S at 2.08 Å. At a charge of +4, one S atom nearby moves 2.4 Å towards the site, and then has 2 S at 2.07 Å, and 5 atoms have between them formed 3 S–S bonds of 2.07 Å.", "These energies put the crystal 4 meV per atom above its competing phases of other formulas, which is within the functional's error, so it is taken as level with them, which narrows the chemical potentials' range or fixes them.", "The following capture's numbers are only for information, and aren't settled, since one of its two states is never stable. At a charge of −1 the defect can capture an electron from the conduction-band bottom, which frees 1.04 eV. The atoms then move, by 2.1 amu^½ Å in mass-weighted distance, and give 0.31 eV to phonons, so the emission peaks at 0.74 eV. Of that relaxation, 0.14 eV is the correction for the cell's size, mostly for the ions' polarisation beyond it. The motion and its forces are only those within the cell. By the forces that set off that motion, the phonons' mean energy is 26 meV, and so the Huang–Rhys factor is 12. That makes the band 0.21 eV wide at half its height in the cold, and 0.31 eV at 300 K. The two states' parabolas cross 0.44 eV up, which is the classical barrier to capture without light. Any error in HSE06's gap passes into these energies. This capture is at the level (−1/−2), 0.57 eV above the valence-band top and 1.04 eV below the conduction-band bottom. That isn't among the levels above, since the state at a charge of −1 misses being stable by 0.34 eV where it comes nearest. In that state the hole traps itself. 35% of its orbital is on one S, with 14% in all on two more S nearby. The first S's 2 bonds to Sn, of 2.57 Å, lengthen by 0.08 Å, and its 2 bonds to Sr, of 3.16 Å, shorten by 0.03 Å.", "These further numbers aren't settled. A state at a charge of +3 isn't counted, since this method can't put a further, loosely held hole on the same footing as the trapped first one. If it is counted, then by r²SCAN's own states, at +4, +3, +2, 0, −1 and −2, without the trapped one, the metastable (+4/+3) lies 0.76 eV above the valence-band top. A carrier in a wide orbital is counted from its band edge there, and moves with it from r²SCAN to HSE06. The energy of so spread a hole depends on the cell. At its one k-point, the perfect crystal's highest filled level lies 0.08 eV below the valence-band top. With a calculated band mass of 0.61 free-electron masses, a hydrogen-like model would bind the electron at a charge of +1 by roughly 0.12 eV.", "With the Fermi level at the valence-band top, the formation energy is 2.75 eV at a charge of −1. By these runs that charge is never stable.", "With the Fermi level less than 0.01 eV above the valence-band top its energy is below zero, so it would form until it had pushed the Fermi level back.", "The level (+4/+2) lies inside r²SCAN's own valence band, and would leave the gap if it moved with that edge to HSE06's. Only the nearest neighbours are listed, so longer bonds may be left out."], "on_the_method": {"known_error": "This sort of defect wasn't checked systematically, but donors' levels deeper than 0.1 eV were 0.4 eV from measured ones on average, and anion vacancies' 0.6 eV; formation energies were 0.5 eV off for Schottky and Frenkel pairs, nearly all in halides, and a like calculation of neutral oxygen vacancies was 0.8 eV off."}}, "run_times": {"this_property": ["Our DFT code, r²SCAN single point (20 atoms, 24 k-points): 17 s on 4 vCPUs (AMD EPYC).", "Our DFT code, HSE06 single point with band energies (20 atoms, 32 k-points, bands at 4 k-points): 2.6 min on 32 vCPUs (AMD EPYC).", "Our DFT code, r²SCAN single point with band energies (20 atoms, 42 k-points, bands at 4 k-points): 23 s on 4 vCPUs (AMD EPYC).", "Our DFT code, r²SCAN DFPT Γ-point phonons, permittivity and Born charges with their ground state (20 atoms, 60 k-points, further k-points of its own for the field's response): 1.7 min on 16 vCPUs (AMD EPYC).", "pydefect, finite-size charge corrections, 42 runs: 2 to 6 s each on 4 vCPUs, summing to 1.9 min.", "Its runs, timed or not, include those on the perfect crystal, and any on an element, but not those behind its hull of competing phases."]}}